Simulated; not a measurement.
{"formula": "RhRuTe4", "space_group": "P2_1/c", "property": "plasma frequency and Fermi velocity", "method": {"name": "r²SCAN", "program": "The DFT code and BoltzTraP2 26.3.1", "known_error": "In our tests on 28 metals, its plasma frequencies missed the measured ones by 13% in the median and were mostly too high, most of all in the magnets Fe and FeSn, at 1.7 and 2.6 times the measured."}, "notes": ["BoltzTraP2 interpolated the bands from 550 irreducible k-points. The sums over the Fermi surface are at 300 K, without spin–orbit coupling. The plasma frequency is Drude's, unscreened. All electrons are taken to have one mean free path λ, which isn't calculated. Correlations that make electrons heavier are left out."], "values": {"plasma_frequency_eV": 2.59, "rms_fermi_velocity_1e5_m_per_s": 3.07, "resistivity_times_mean_free_path_1e-16_ohm_m2": 24.3, "lowest_plasma_frequency_eV": 2.26, "highest_plasma_frequency_eV": 2.75, "resistivity_times_mean_free_path_along_best_axis_1e-16_ohm_m2": 22.1, "resistivity_times_mean_free_path_along_worst_axis_1e-16_ohm_m2": 30.2}, "structure": {"cell": {"a": 6.459, "b": 6.474, "c": 6.472, "beta": 90.07}, "sites": [["Rh", "2a", 0, 0, 0], ["Ru", "2d", 0.5, 0, 0.5], ["Te", "4e", 0.1325, 0.1288, 0.6278], ["Te", "4e", 0.3737, 0.6306, 0.6309]], "relaxed_in": "r²SCAN", "starting_structure": "a calculated one from the Alexandria database"}, "ground_state": {"method": "r²SCAN", "program": "dft", "energy_above_hull_meV_per_atom": 33, "magnetic_order": "none"}, "notes_on_the_results": {"notes": ["The plasma frequency is 2.75 eV at 8° from [10−1], 2.73 along b and 2.26 at 8° from [101], with a root mean square of 2.59. On their own k-mesh, these sums have 0.61 states per eV and atom at the Fermi level.", "The resistivity times λ is 30.2 × 10⁻¹⁶ Ω m² at 11° from [101] and 22.1 across that direction, with a harmonic mean of 24.3."]}, "run_times": {"this_property": ["r²SCAN single point with band energies, 5 runs (12 atoms, 180 k-points): from 15 s (bands at 78 k-points) to 32 s (bands at 550 k-points) on 16 vCPUs (AMD EPYC), summing to 2.0 min.", "BoltzTraP2, band interpolation and Boltzmann transport, 3 runs (12 atoms, 4 bands): from 2 s (78 irreducible k-points) to 3 s (550 irreducible k-points) on 4 vCPUs (Intel Xeon), summing to 8 s.", "Together these used 33 vCPU-minutes."]}}